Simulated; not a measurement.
{"formula": "ZrTe5", "space_group": "Cm", "property": "piezoelectric response", "method": {"name": "r²SCAN+rVV10, from the Berry phases and stresses of strained cells, the Born charges and the vibrations at Γ, at 0 K, with the response to a field in r²SCAN", "program": "dft", "known_error": "In our tests of r²SCAN on three crystals like wurtzite, d₃₃ was 2 to 20% from the measured one, and a soft crystal's coefficients, or those whose electrons' and atoms' parts largely cancel, can be much further off."}, "notes": ["The coefficients are the independent ones of one domain, in Voigt's notation, with x along a and y in the plane of a and b. e is for a held strain, and d for a free crystal. Both change sign in the inverted crystal.", "The remaining notes are on the crystal's structure and ground state.", "With spin–orbit coupling a gap in r²SCAN+rVV10 is usually too narrow, so it needn't be nearer the real one than the gap without."], "caution": "Some of these results are doubtful; see the notes after them.", "structure": {"cell": {"a": 13.897, "b": 3.998, "c": 8.904, "beta": 127.44}, "sites": [["Zr", "2a", 0, 0, 0], ["Te", "2a", 0.0572, 0, 0.7295], ["Te", "2a", 0.3664, 0, 0.681], ["Te", "2a", 0.5167, 0, 0.2618], ["Te", "2a", 0.6951, 0, 0.191], ["Te", "2a", 0.7523, 0, 0.9094]], "relaxed_in": "r²SCAN+rVV10", "starting_structure": "a calculated one from the Alexandria database"}, "values": {"largest_longitudinal_e_C_per_m2": 2.41, "largest_longitudinal_d_pC_per_N": 52.0, "largest_shear_d_pC_per_N": 120, "size_of_hydrostatic_d_pC_per_N": 18.7, "largest_longitudinal_g_mV_m_per_N": 86.2, "largest_thickness_coupling_k2_percent": 6.8, "largest_shear_thickness_coupling_k2_percent": 17.2, "largest_clamped_film_e31f_C_per_m2": 2.42, "largest_harvesting_figure_GPa": 5.7, "e_C_per_m2": {"e11": -0.25, "e12": -0.44, "e13": -0.32, "e15": -0.25, "e24": -0.48, "e26": -2.82, "e31": 0.44, "e32": 0.08, "e33": 0.18, "e35": -0.05}, "d_pC_per_N": {"d11": -1.9, "d12": -4.1, "d13": -7.5, "d15": -53.7, "d24": -39.7, "d26": -113, "d31": 8.6, "d32": -1.4, "d33": 5.7, "d35": -13.8}, "elastic_constants_GPa": {"C11": 52.3, "C12": 16.4, "C13": 3.8, "C22": 84.7, "C23": 9.2, "C33": 29.9, "C44": 11.5, "C55": 4.5, "C66": 24.8, "C15": 0.9, "C25": -0.1, "C35": 1.0, "C46": 0.3}}, "ground_state": {"method": "r²SCAN+rVV10", "program": "dft", "energy_above_hull_meV_per_atom": 41, "magnetic_order": "none"}, "notes_on_the_results": {"notes": ["The longitudinal e is largest in size along (x, y, z) = (0.58, 0.81, 0.09), at −2.41 C/m². Of that, +0.03 comes from the electrons with the atoms held, and −2.44 from the atoms' shifts, to which the vibration at 30 cm⁻¹ (94% Te, by kinetic energy) gives −2.16.", "A plate's most nearly longitudinal thickness vibration has a coupling k² of up to 6.8%, with the plate's normal along (x, y, z) = (0.71, 0.65, 0.28). Along it, the static permittivity with the cell held is 101, and the stiffness against stretching is 60 GPa. A shear thickness vibration's k² is up to 17.2%, with the normal along b. Its motion is along (x, y, z) = (1.00, 0.00, 0.06), with an e of 2.84 C/m² in size and a stiffness at zero field of 24.8 GPa. The static permittivity along that normal is 177.", "In a film that its substrate holds in the plane, the transverse coefficient e₃₁,f, which is the charge on its faces for a stretch in the plane, is up to 2.42 C/m² in size, with the film's normal along (x, y, z) = (0.61, 0.77, 0.18). With that normal, e₃₁,f is +2.42 C/m² for a stretch along (x, y, z) = (0.79, −0.62, 0.01), against +0.22 for one across that. Of the +2.42, +0.24 comes from the electrons with the atoms held, and +2.18 from the atoms' shifts, to which the vibration at 30 cm⁻¹ (94% Te, by kinetic energy) gives +2.54. The harvesting figure e₃₁,f²/ε is up to 5.7 GPa, with the normal along (x, y, z) = (0.41, 0.50, 0.77), where e₃₁,f is 1.78 C/m² in size and the film's relative permittivity is 62.6.", "In size, the largest longitudinal d is 52.0 pC/N, along (x, y, z) = (0.57, 0.77, 0.29). The largest voltage coefficient g of a plate with electrodes on its faces, which is d over the free crystal's permittivity, both along its normal, is 86.2 mV m/N, along (x, y, z) = (−0.13, 0.00, 0.99). The largest shear coefficient of any cut is 120 pC/N in size, with the field along b, and the shear in a plane that contains the field. The hydrostatic coefficient, which is the polarisation that an equal pressure on all sides gives, is 18.7 pC/N in size.", "A run warned that its k-mesh is coarse for the Berry phase, since the states at two neighbouring points overlap by only 0.70. So e and the figures that follow from it may be off, by an amount that we haven't tested.", "Spin–orbit coupling more than halves the gap in r²SCAN+rVV10, so these values, which leave it out, may be far off.", "The remaining notes are on the crystal's structure and ground state.", "The crystal lies 41 meV per atom above another structure of this formula, one from the Materials Project in space group Cmcm.", "In r²SCAN+rVV10, a gap as narrow as this crystal's is often half the real one, or less."]}, "run_times": {"this_property": ["r²SCAN+rVV10 finite-difference Γ-point phonons with their ground state, 2 runs (6 atoms): 1.7 min (225 k-points) and 6.0 min (800 k-points) on 16 vCPUs (AMD EPYC).", "r²SCAN DFPT permittivity and Born charges with their ground state (6 atoms, 225 k-points, 450-point k-mesh for the density and further k-points of its own for the field's response): 77 s on 16 vCPUs (AMD EPYC).", "r²SCAN+rVV10 single point with Berry-phase polarisation, 9 runs (6 atoms, 12×12×12 k-mesh): 49 s to 2.4 min each on 16 vCPUs (AMD EPYC), summing to 12 min.", "Together these used 5.7 vCPU-hours."]}}